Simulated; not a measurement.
{"formula": "C12H14N2", "space_group": "P2_1", "property": "relaxed structure and formation energy", "method": {"name": "r²SCAN+rVV10", "program": "dft", "known_error": "On molecular and organic crystals with hydrogen in our tests, none with a Hubbard U, it put 14 formation energies 0.1 eV per atom below their measured enthalpies, and made volumes 5% too small, on average. Its competing phases and elements may have used any of our builds. Put on one zero, their energies agreed within 0.13 meV per atom in nine of ten, but about one magnetic run in fifty ended in another state."}, "notes": ["The hull is built from a list of measured and predicted phases of these elements, in the same method. Most of those were relaxed by a learned potential and then loosely by DFT, which in a few left the potential's cell as it was.", "The formation energy leaves out zero-point energy, which matters with so much hydrogen, and in our tests those of compounds rich in N–H bonds lay 0.06 to 0.19 eV per atom below their measured enthalpies.", "The cohesive energy is relative to free atoms, and not to free molecules.", "An organic compound can lie far above the hull and still keep, since its bonds change only over high barriers.", "The groups are judged by their atoms' distances, and leave out bonds to metals.", "A label such as C1 counts that element's sites, in the structure's order.", "The formation energy is relative to graphite, H₂ molecules and N₂ molecules.", "In a crystal of molecules, the gap in r²SCAN+rVV10 was typically 35 to 45% narrower than by G₀W₀ in our tests."], "structure": {"cell": {"a": 6.186, "b": 5.281, "c": 15.204, "beta": 98.57}, "sites": [["C", "2a", 0.0522, -0.0181, 0.2061], ["C", "2a", 0.0606, 0.6974, 0.8444], ["C", "2a", 0.1532, 0.1811, 0.5671], ["C", "2a", 0.1746, 0, 0.6341], ["C", "2a", 0.2545, 0.8199, 0.8301], ["C", "2a", 0.2888, 0.0059, 0.8953], ["C", "2a", 0.3333, 0.3245, 0.5523], ["C", "2a", 0.3759, 0.9589, 0.6874], ["C", "2a", 0.3972, 0.7651, 0.7612], ["C", "2a", 0.4449, 0.603, 0.3282], ["C", "2a", 0.4697, 0.1902, 0.9168], ["C", "2a", 0.4658, 0.7851, 0.3952], ["H", "2a", -0.0036, 0.211, 0.526], ["H", "2a", 0.0336, 0.8888, 0.6457], ["H", "2a", 0.0641, 0.3396, 0.7778], ["H", "2a", 0.0966, 0.098, 0.9965], ["H", "2a", 0.1656, 0.8907, 0.1676], ["H", "2a", 0.1462, 0.0447, 0.269], ["H", "2a", 0.288, 0.5726, 0.2869], ["H", "2a", 0.3185, 0.4655, 0.5001], ["H", "2a", 0.3256, 0.8971, 0.4068], ["H", "2a", 0.3575, 0.5775, 0.7324], ["H", "2a", 0.3742, 0.601, 0.0902], ["H", "2a", 0.449, 0.3557, 0.8732], ["H", "2a", 0.4318, 0.2581, 0.2073], ["H", "2a", 0.4786, 0.2563, 0.9852], ["N", "2a", 0.0192, 0.3007, 0.0866], ["N", "2a", 0.1227, 0.9878, 0.9429]], "relaxed_in": "r²SCAN+rVV10", "before_relaxation": {"source": "a measured one from the Crystallography Open Database", "space_group": "P2_1", "cell": {"a": 6.23, "b": 5.594, "c": 15.136, "beta": 97.05}, "sites": [["C", "2a", 0.0243, 0, 0.2036], ["C", "2a", 0.0795, 0.7062, 0.8461], ["C", "2a", 0.1716, 0.1718, 0.5699], ["C", "2a", 0.1936, 0.0048, 0.6353], ["C", "2a", 0.2654, 0.8303, 0.8314], ["C", "2a", 0.2922, 0.0049, 0.8963], ["C", "2a", 0.3423, 0.3126, 0.5551], ["C", "2a", 0.3863, 0.9714, 0.6883], ["C", "2a", 0.4109, 0.7891, 0.7613], ["C", "2a", 0.4434, 0.6147, 0.3279], ["C", "2a", 0.4603, 0.1879, 0.916], ["C", "2a", 0.4655, 0.784, 0.3937], ["H", "2a", 0.0393, 0.1903, 0.5348], ["H", "2a", 0.0753, 0.9108, 0.6446], ["H", "2a", 0.0851, 0.3971, 0.7779], ["H", "2a", 0.1092, 0.0693, 0.988], ["H", "2a", 0.1096, 0.9126, 0.1659], ["H", "2a", 0.1158, 0.0566, 0.255], ["H", "2a", 0.3103, 0.5962, 0.2933], ["H", "2a", 0.3268, 0.4273, 0.5104], ["H", "2a", 0.3483, 0.8793, 0.4033], ["H", "2a", 0.3811, 0.632, 0.7356], ["H", "2a", 0.401, 0.6205, 0.0909], ["H", "2a", 0.4315, 0.3198, 0.8758], ["H", "2a", 0.4403, 0.2898, 0.2109], ["H", "2a", 0.4604, 0.2428, 0.9761], ["N", "2a", 0.0061, 0.2962, 0.0846], ["N", "2a", 0.1284, 0.979, 0.9436]]}}, "values": {"formation_energy_eV_per_atom": -0.055, "energy_above_hull_meV_per_atom": 142, "cohesive_energy_eV_per_atom": 4.87, "band_gap_eV": 3.83, "gap_is_direct": false, "least_direct_gap_eV": 4.1, "density_g_per_cm3": 1.26, "volume_Å3_per_atom": 8.77, "magnetic_order": "none", "covalent_groups_of_non_metals_per_formula_unit": {"C12H14N2": 1}, "dimensions_of_bonding": 0, "is_polar": true, "nearest_neighbours_Å": {"H–N": 1.03, "C–H": 1.08, "C–N": 1.34, "C–C": 1.39}, "neighbours": {"C1 and C11": "3 H at 1.09 Å and 1 C at 1.48 to 1.49 Å", "C2 and C6": "1 N at 1.34 to 1.35 Å and 2 C at 1.39 to 1.49 Å", "C3, C4, C7, C10 and C12": "1 H at 1.08 to 1.09 Å and 2 C at 1.39 to 1.40 Å (C–C–C 120 to 121°)", "C5 and C8": "3 C at 1.39 to 1.51 Å", "C9": "2 H at 1.09 and 1.10 Å (107° apart) and 2 C at 1.50 and 1.51 Å (C–C–C 113°)", "H1, H2, H3, H5, H6, H7, H8, H9, H10, H11, H12, H13 and H14": "1 C at 1.08 to 1.10 Å", "H4": "1 N at 1.03 Å, facing 1 N at 1.86 Å (N–H···N 174°)", "N1": "1 C at 1.34 Å and 1 N at 1.35 Å (C–N–N 105°)", "N2": "1 H at 1.03 Å, 1 C at 1.35 Å and 1 N at 1.35 Å (C–N–N 113°)"}, "lowest_mixture_of_other_formulas": [{"formula": "CH4", "space_group": "I-43m", "share_of_atoms": 0.357, "formation_energy_eV_per_atom": -0.258, "structure_is_from": "the Materials Project"}, {"formula": "C", "share_of_atoms": 0.357}, {"formula": "NH3", "space_group": "P2_13", "share_of_atoms": 0.286, "formation_energy_eV_per_atom": -0.365, "structure_is_from": "the Materials Project"}], "energy_above_that_mixture_meV_per_atom": 142}, "measured": ["Measured at 298 K: a = 6.230 Å, b = 5.594 Å, c = 15.136 Å and β = 97.05° (Wang and Kong, Acta Crystallographica E, 2011; COD 2232834). The relaxed volume is 6.2% smaller. In the measured cell, the relaxed fractional coordinates put every atom but H within 0.20 Å of its measured place, and every H within 0.37 Å. A measured place of H is often rough, above all where it was found with X-rays, which hardly see H and put it too near the atom that it is bonded to."], "notes_on_the_results": {"notes": ["DFT reaches this structure both by itself and after a learned potential has taken the relaxation's first steps. No distortion of lower symmetry was looked for, except any that an order of spins or orbitals brings, so the crystal may be unstable against one.", "Its volume ends 6% smaller than in the measured structure from which it began. The calculation leaves out thermal and zero-point expansion.", "The strongest bonds, judged by their lengths, form separate C₁₂H₁₄N₂ groups, and the shortest contact between those is H–N at 1.86 Å. Between atoms other than H it is N–N at 2.89 Å.", "Another structure of this formula, in space group Pna2_1, made of separate C₆H₇N molecules, lies 13 meV per atom above the crystal.", "No moments survive from a start with parallel spins.", "The band gap is indirect, from a point near k = (0, 0.43, 0) to the zone-boundary point k = (0.5, 0, −0.5). The least direct gap lies at Γ. Here k is in the reciprocal axes of the conventional cell."]}, "run_times": {"relaxation_and_ground_state": ["The learned potential PET-MAD, first guess at the structure, which DFT may not use (56 atoms): 51 s on 4 vCPUs (AMD EPYC).", "r²SCAN+rVV10 single point, 2 runs (56 atoms, 18 k-points, spin-polarised): 14 to 16 s each on 16 vCPUs (AMD EPYC).", "r²SCAN+rVV10 relaxation, 4 runs (56 atoms): from 12 s (24 k-points, 2 steps) to 48 s (18 k-points, 20 steps) on 16 vCPUs, summing to 1.9 min.", "r²SCAN+rVV10 single point with band energies, 3 runs (56 atoms, 24 k-points): from 13 s (bands at 9 k-points) to 22 s (bands at 57 k-points) on 16 vCPUs (AMD EPYC), summing to 54 s.", "Together these used 56 vCPU-minutes."]}}